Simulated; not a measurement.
{"material": "amorphous As₂₄Sb₂₁Ge₉Se₄₆", "nominal_atomic_percent": {"As": 24.0, "Ge": 9.0, "Sb": 21.0, "Se": 46.0}, "how_its_cells_were_made": "A learned potential (a NEP) cooled 6 melts of about 100 atoms (starting temperature 1200 K) at 0.7 K/ps, under 0.3 GPa, and another, PET-MAD, annealed them. VASP, in r²SCAN+rVV10 without spin, then relaxed each glass's atoms and volume at 0 K. The melts were cooled under a load, which was chosen to bring six trial glasses near their measured densities. So fast a quench leaves more disorder than a real glass has, and the composition may really crystallise or unmix.", "cell": "Number 4 of 6. One cell's values scatter about the glass's.", "atoms_in_the_cell": {"As": 25, "Ge": 9, "Sb": 21, "Se": 47}, "structure": {"method": "A learned potential's quench, last relaxed in r²SCAN+rVV10 by our DFT code.", "cubic_cell_side_angstrom": 14.397, "positions_angstrom": {"As": [[1.93, 0.58, 2.73], [0.47, 8.52, 12.84], [0.04, 7.45, 7.0], [0.82, 5.84, 10.33], [0.17, 5.16, 8.0], [10.24, 13.2, 3.29], [13.53, 8.46, 9.04], [11.77, 5.43, 2.3], [11.12, 8.52, 11.61], [9.43, 9.52, 13.04], [6.97, 1.49, 14.02], [8.17, 9.8, 10.9], [5.06, 11.87, 10.39], [2.95, 11.27, 3.15], [4.26, 0.63, 1.99], [12.35, 4.53, 8.98], [9.34, 11.63, 9.69], [6.23, 13.6, 4.33], [7.62, 12.78, 6.17], [1.33, 2.99, 14.33], [1.23, 2.91, 2.37], [7.77, 3.49, 12.97], [1.4, 9.38, 0.66], [9.97, 13.35, 5.71], [14.17, 5.99, 2.64]], "Ge": [[0.66, 11.86, 3.45], [0.75, 14.06, 0.76], [4.13, 1.5, 6.43], [1.34, 9.42, 9.64], [8.01, 14.08, 2.58], [2.57, 2.36, 9.61], [4.03, 9.33, 8.0], [9.08, 13.47, 13.32], [8.43, 13.54, 10.91]], "Sb": [[7.55, 4.08, 9.21], [6.13, 7.06, 2.58], [6.71, 5.55, 0.05], [4.26, 1.81, 13.96], [13.67, 8.57, 2.13], [11.74, 11.29, 10.87], [14.36, 5.39, 14.37], [3.7, 3.72, 3.0], [7.76, 10.35, 5.12], [10.14, 7.62, 1.61], [10.65, 3.34, 3.94], [4.66, 8.97, 13.89], [1.32, 13.87, 8.53], [10.51, 6.48, 8.76], [4.05, 12.45, 1.12], [11.74, 9.89, 5.79], [11.47, 1.53, 11.52], [13.78, 1.04, 4.88], [12.0, 1.67, 7.12], [3.66, 5.55, 6.25], [7.2, 6.82, 6.65]], "Se": [[12.42, 3.9, 5.77], [2.87, 7.46, 0.73], [9.5, 10.88, 3.26], [5.96, 10.62, 8.52], [9.3, 1.21, 10.11], [8.51, 6.9, 3.54], [12.73, 13.89, 10.7], [7.55, 12.73, 0.63], [0.12, 9.64, 4.35], [1.05, 10.6, 11.66], [9.28, 6.32, 14.06], [4.44, 8.29, 5.96], [13.1, 5.11, 11.23], [12.0, 1.38, 2.93], [6.3, 6.38, 9.04], [2.6, 0.26, 10.68], [2.12, 10.75, 7.83], [6.5, 11.0, 12.16], [12.58, 8.74, 13.52], [5.82, 7.06, 12.59], [10.72, 11.67, 13.41], [13.62, 12.4, 1.57], [7.74, 1.99, 1.85], [2.29, 13.0, 13.71], [13.89, 12.89, 5.33], [6.46, 9.31, 1.37], [13.96, 1.36, 13.99], [4.15, 4.34, 0.21], [6.18, 13.99, 10.25], [12.01, 4.32, 0.22], [0.68, 1.99, 8.21], [2.57, 2.99, 5.44], [4.58, 2.77, 8.4], [9.63, 1.33, 6.06], [9.35, 9.35, 6.91], [12.89, 10.59, 8.1], [9.27, 5.15, 6.88], [9.48, 4.98, 10.69], [2.87, 6.1, 3.83], [10.56, 0.82, 13.89], [12.22, 7.3, 6.03], [3.2, 7.91, 9.74], [3.34, 13.72, 6.78], [6.07, 3.36, 11.36], [6.16, 1.49, 5.16], [2.5, 4.26, 11.04], [6.03, 4.77, 5.46]]}}, "density": {"method": "The volume that VASP's r²SCAN+rVV10 gave after the learned potential's quench.", "known_error": "It was about 4% under the measured density in 32 chalcogenide glasses and films.", "g_per_cm3": 4.89}, "thermal_conductivity": {"method": "Calculated by the harmonic theory of Allen and Feldman, in r²SCAN+rVV10 without spin, by our plane-wave PAW DFT code. That relaxed the cell's atoms again at its volume, to 0.003 eV/Å, and found its force constants by perturbation theory, at 300 eV and Γ. They were interpolated to 4×4×4 wavevectors, with the long-ranged forces of the Born charges. A mode's diffusivity sums its couplings to the others by the heat flux, and we gave that sum's delta function a Gaussian's standard deviation of 0.37 meV, which is four spacings of the lower half of the modes. The modes have Bose–Einstein statistics, and the structure is frozen at every temperature. Anharmonicity, the long free paths of sound waves, any electrons' heat and a film's interfaces are left out.", "known_error": "It usually reads low, and it failed its check on changes. For about 35 chalcogenide glasses and films at room temperature, it gave a median of about 0.75 of the measured value, and 0.6 to 1.15 for eight in ten. Most bulk selenides read about 0.7, as did Ge₂Sb₂Te₅, the best-measured film, while one laboratory's films and two Te-rich glasses mostly read high. It followed the changes among bulk Ge–Ga–Se glasses, but among like tellurides it did worse than assuming none. Other temperatures are unchecked, and many such glasses soften or crystallise below 600 K.", "at_300_k_w_per_m_k": 0.137, "along_x_y_and_z_at_300_k_w_per_m_k": [0.149, 0.139, 0.124], "by_temperature_w_per_m_k": {"100 K": 0.125, "150 K": 0.132, "200 K": 0.135, "250 K": 0.136, "300 K": 0.137, "400 K": 0.138, "500 K": 0.138, "600 K": 0.139}}, "dielectric_response": {"method": "Perturbation theory in r²SCAN+rVV10 by our DFT code, on one shifted k-point, with the ions' part from the harmonic modes at Γ. One soft mode can dominate that part in a cell.", "known_error": "These weren't checked against measurements, and defect levels in a quenched cell's gap can inflate them. In 99 chalcogenide cells the electronic constant was a median 6% above that of a method in VASP, and the static one 9%. In this cell, the program warned that the k-points may be too few for this response.", "electronic_dielectric_constant": 10.2, "static_dielectric_constant": 17.4, "mean_born_charges_e": {"As": 0.26, "Ge": 2.4, "Sb": 2.48, "Se": -1.7}}, "run_times": ["r²SCAN+rVV10 relaxation, perturbation theory with a field and Allen–Feldman sums in our DFT code (102 atoms): 1,116 s on 16 vCPUs (AMD EPYC)."]}